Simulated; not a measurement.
{"formula": "Cd2ZnTe3", "space_group": "Cc", "property": "self-trapping of a carrier as a small polaron", "of": {"carrier": "electron"}, "method": {"name": "r²SCAN+rVV10 supercell at one k-point, searched from several distortions in PBEsol, with the carrier's self-interaction avoided by taking its energy from an orbital of the distorted, neutral cell and its forces from a run with a twentieth of it", "program": "VASP 6.6.1, with our DFT code for the permittivities", "known_error": "In 34 cases in oxides and halides, of which only three were free holes, it agreed with measurement on whether a carrier traps itself."}, "notes": ["A starting distortion around a single atom was calculated for Cd and Zn, and for no other element.", "Only a few of the crystal's bonds and sites were distorted, so a trap elsewhere isn't ruled out.", "The values leave out spin–orbit coupling.", "The remaining notes are on the crystal's structure and ground state.", "The gap in r²SCAN+rVV10 is typically 20 to 30% too narrow, by our tests.", "With spin–orbit coupling a gap in r²SCAN+rVV10 is usually too narrow, so it needn't be nearer the real one than the gap without."], "structure": {"cell": {"a": 7.791, "b": 13.542, "c": 7.771, "beta": 109.16}, "sites": [["Cd", "4a", 0, 0.0845, 0], ["Cd", "4a", 0.0022, 0.2542, 0.4994], ["Zn", "4a", 0.0006, 0.4203, 0.9987], ["Te", "4a", 0.1166, 0.4253, 0.3602], ["Te", "4a", 0.1208, 0.2601, 0.8823], ["Te", "4a", 0.1423, 0.0843, 0.3832]], "relaxed_in": "r²SCAN+rVV10", "starting_structure": "a calculated one from the Alexandria database"}, "values": {"trapping_energy_eV": 0.0}, "ground_state": {"method": "r²SCAN+rVV10", "program": "our DFT code", "energy_above_hull_meV_per_atom": 4, "magnetic_order": "none"}, "notes_on_the_results": {"notes": ["The supercell has 48 atoms, and its images lie 11.9 Å apart. In that cell, at one mean-value k-point, away from Γ, VASP relaxed three starting distortions with PBEsol, in which none bound the electron, and then the likeliest of them with r²SCAN+rVV10. In r²SCAN+rVV10, at that k-point, the undistorted cell's lowest empty orbital is 53% on Te, 30% on Cd and 17% on Zn, counting only what lies within spheres about the atoms, which would miss much of it if it is s-like.", "No self-trapped electron was found. From the likeliest starting structure it spread too far to count as localised in both functionals, even when the forces that it exerts on the atoms were artificially increased. So the trapping energy is given as 0. A large polaron, wider than the cell, isn't ruled out."]}, "run_times": {"this_property": ["Our DFT code, r²SCAN single point, 2 runs (12 atoms): 16 s (3×3×3 k-mesh) and 49 s (108 k-points) on 4 vCPUs (AMD EPYC).", "Our DFT code, r²SCAN single point with band energies (12 atoms, 3×3×3 k-mesh, bands at 80 k-points): 20 s on 16 vCPUs (AMD EPYC).", "Our DFT code, r²SCAN single point with band energies (12 atoms, 3×3×3 k-mesh, bands at 5 k-points): 19 s on 4 vCPUs (AMD EPYC).", "Our DFT code, r²SCAN DFPT Γ-point phonons, permittivity and Born charges with their ground state (12 atoms, 4×4×4 k-mesh, 6×6×6 k-mesh for the density and further k-points of its own for the field's response): 3.5 min on 16 vCPUs (AMD EPYC).", "pydefect, finite-size charge corrections: 2 s on 4 vCPUs (AMD EPYC)."]}}